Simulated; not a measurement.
{"formula": "TiZn13", "space_group": "C2/m", "property": "optical response and colour of a metal", "method": {"name": "r²SCAN", "program": "dft", "known_error": "In our tests on 21 metals, its reflectance near 633 nm missed the measured one by 4 percentage points in the median, but by 19 to 28 in copper, TiN and AuAl₂, and in an earlier test by 38 in VN."}, "notes": ["The spectrum is that of independent particles, without local fields or spin–orbit coupling. The free electrons' damping isn't calculated, but taken as 0.1 eV. The transitions between bands are smeared by 0.1 eV, and their lifetimes, which would smooth peaks and dips, are left out.", "A reflectance is a flat surface's at normal incidence, and the colour is that of its mirror reflection in daylight. They and ε are means over polarisations. The film is free-standing and has that mean ε, and the sunlight is AM1.5G. The sphere is far smaller than the wavelength, and a value for a range is a mean over photon energy. The dip is the lowest clear local minimum from 390 to 750 nm, and its place is only rough.", "The lowest plasmon is taken as the first energy at which ε₁ rises through zero with an ε₂ under 2, or under 5 if that zero is sharp. The strongest peak of energy loss can lie far higher. Over 8 eV ε₁ often grazes zero, so the plasmon can be many eV wide, and another zero could have counted. Its energy hasn't been tested against measurement."], "structure": {"cell": {"a": 10.772, "b": 7.426, "c": 5.353, "beta": 99.97}, "sites": [["Ti", "2a", 0, 0, 0], ["Zn", "2c", 0, 0, 0.5], ["Zn", "4i", 0.2202, 0, 0.8443], ["Zn", "4i", 0.3869, 0, 0.5557], ["Zn", "8j", 0.0801, 0.3082, 0.8327], ["Zn", "8j", 0.1767, 0.1809, 0.3067]], "relaxed_in": "r²SCAN", "starting_structure": "a calculated one, made by putting other elements into a structure from the Materials Project or the Crystallography Open Database and relaxing it with the learned potential PET-OMat"}, "values": {"unscreened_plasma_energy_of_free_electrons_eV": 4.49, "least_unscreened_plasma_energy_over_polarisations_eV": 3.95, "polarisation_of_plasmon_and_onset": "in the direction in which the crystal conducts best", "lowest_plasmon_eV": 12.99, "interband_onset_eV": null, "reflectance_percent": {"450 nm": 67, "550 nm": 65, "633 nm": 65, "650 nm": 66}, "permittivity_at_633_nm": {"ε1": -8.8, "ε2": 29}, "dip_in_reflectance": {"wavelength_nm": 600, "reflectance_percent": 64}, "interband_ε2": {"0.5 eV": 121, "0.75 eV": 86, "1 eV": 61, "1.25 eV": 48, "1.5 eV": 38, "2 eV": 29, "3 eV": 20, "5 eV": 3.8}, "plasmonic_quality_−ε1/ε2_at_633_nm": 0.3, "colour_CIELAB": {"L*": 85, "a*": 0, "b*": -1, "C*": 1}, "sunlight_absorbed_by_an_opaque_piece_percent": 30, "daylight_through_a_10_nm_film_percent": 14, "width_of_hyperbolic_range_eV": 0.0, "absorption_of_a_small_sphere_in_water_um2_per_um3": {"400 to 700 nm": 9.6, "700 to 1350 nm": 3.1}, "mean_interband_ε2_from_800_to_2500_nm": 66}, "ground_state": {"method": "r²SCAN", "program": "dft", "energy_above_hull_meV_per_atom": 66, "magnetic_order": "none"}, "notes_on_the_results": {"notes": ["The free electrons' plasma energy is 4.49 eV (4.9 at 45° from c, 4.6 along b and 4.0 at 35° from a). The plasmon is given for light polarised in the direction in which the crystal conducts best. With the transitions between bands, the lowest plasmon lies at 12.99 eV, where that polarisation's ε₁ rises through zero and ε₂, with the free electrons' part, is 0.67.", "For light polarised in the direction in which the crystal conducts best, the ε₂ of the transitions between bands is already over 1 at 0.3 eV, the lowest energy that is looked at, so no onset is given. A clear window, in which it stays under 1 just above the plasmon, is looked for only where the plasmon lies under 5 eV.", "At 633 nm, depending on the polarisation, the reflectance runs from 64 to 68%, a contrast of 4 points.", "The absorption of a small sphere of it in water has no strong, clear peak between 0.5 and 5 eV, but rises to 63 μm² per μm³ by 5 eV. The sphere's plasmon needs ε₁ near −3.5 and a small ε₂.", "From 1.05 eV to 1.15 eV, ε₁ is negative for one polarisation and positive for another. But to count as hyperbolic it has to be larger in size than ε₂ in both, and no such range is 0.05 eV wide. Within that stretch it comes nearest at 1.08 eV, where ε is −39 + 64i along b and 1.6 + 56i at 24° from a."]}, "run_times": {"this_property": ["r²SCAN single point with independent-particle optics (14 atoms, 320 k-points, 80-point k-mesh for the optics, 155 bands, k·p interpolation between the k-points): 53 s on 16 vCPUs (AMD EPYC)."]}}